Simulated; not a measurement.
{"formula": "Cs2K3CuSb2", "space_group": "R-3m", "property": "relaxed structure and formation energy", "method": {"name": "r²SCAN+rVV10", "program": "dft"}, "notes": ["A learned potential took the relaxation's first steps, and DFT finished it. No distortion of lower symmetry was looked for, except any that an order of spins or orbitals brings, so the crystal may be unstable against one.", "The values with spin–orbit coupling rest on a further run, with no atom moved. All the others leave it out.", "The hull is built from a list of measured and predicted phases of these elements, in the same method. Most of those were relaxed by a learned potential and then loosely by DFT, which in a few left the potential's cell as it was.", "In our tests the cohesive energies of 22 transition metals missed by 0.4 eV per atom on average, and a compound carries its elements' errors in proportion.", "A label such as K1 counts that element's sites, in the structure's order.", "The formation energy is relative to bcc Cs, bcc K, fcc Cu and rhombohedral Sb.", "Our list of phases has no other structure of this formula, so none was compared.", "The gap in r²SCAN+rVV10 is typically 20 to 30% too narrow, by our tests.", "With spin–orbit coupling a gap in r²SCAN+rVV10 is usually too narrow, so it needn't be nearer the real one than the gap without."], "structure": {"cell": {"a": 6.11, "c": 27.984}, "sites": [["Cs", "6c", 0, 0, 0.1418], ["K", "3a", 0, 0, 0], ["K", "6c", 0, 0, 0.2858], ["Cu", "3b", 0, 0, 0.5], ["Sb", "6c", 0, 0, 0.4107]], "relaxed_in": "r²SCAN+rVV10", "before_relaxation": {"source": "a calculated one from the Open Quantum Materials Database", "space_group": "R-3m", "cell": {"a": 6.209, "c": 28.481}, "sites": [["Cs", "6c", 0, 0, 0.1389], ["K", "3a", 0, 0, 0], ["K", "6c", 0, 0, 0.2852], ["Cu", "3b", 0, 0, 0.5], ["Sb", "6c", 0, 0, 0.4109]]}}, "values": {"formation_energy_eV_per_atom": -0.5, "energy_above_hull_meV_per_atom": 24, "cohesive_energy_eV_per_atom": 2.26, "band_gap_eV": 1.52, "gap_is_direct": false, "least_direct_gap_eV": 1.64, "density_g_per_cm3": 3.8, "volume_Å3_per_atom": 37.7, "magnetic_order": "none", "formation_energy_with_spin_orbit_eV_per_atom": -0.5, "band_gap_with_spin_orbit_eV": 1.4, "least_direct_gap_with_spin_orbit_eV": 1.52, "dimensions_of_bonding": 3, "is_polar": false, "nearest_neighbours_Å": {"Cu–Sb": 2.5, "K–Sb": 3.5, "Cs–Cu": 3.6, "K–K": 3.77}, "neighbours": {"Cs": "3 Cu at 3.60 Å, 3 Cs at 3.79 Å, 3 Sb at 3.96 Å and 5 K (1 at 3.97, 1 at 4.03 and 3 at 4.40 Å)", "K1": "6 K at 3.77 Å, 2 Cs at 3.97 Å and 6 Sb at 4.14 Å", "K2": "4 Sb (1 at 3.50 and 3 at 3.62 Å), 3 K at 3.77 Å and 4 Cs (1 at 4.03 and 3 at 4.40 Å)", "Cu": "2 Sb at 2.50 Å (180° apart) and 6 Cs at 3.60 Å", "Sb": "1 Cu at 2.50 Å, 7 K (1 at 3.50, 3 at 3.62 and 3 at 4.14 Å) and 3 Cs at 3.96 Å"}, "lowest_mixture_of_other_formulas": [{"formula": "CsK2Sb", "space_group": "Fm-3m", "share_of_atoms": 0.714, "formation_energy_eV_per_atom": -0.595, "structure_is_from": "the Materials Project"}, {"formula": "Cs5Sb4", "space_group": "C2/m", "share_of_atoms": 0.129, "formation_energy_eV_per_atom": -0.626, "structure_is_by_analogy": true}, {"formula": "Cu", "share_of_atoms": 0.125}, {"formula": "K5Sb4", "space_group": "C2/m", "share_of_atoms": 0.032, "formation_energy_eV_per_atom": -0.571, "structure_is_from": "the Materials Project"}], "energy_above_that_mixture_meV_per_atom": 24}, "notes_on_the_results": {"notes": ["No moments survive from a start with parallel spins.", "The band gap is indirect, from the zone-boundary point k = (0, 0, 1.5) to Γ. The least direct gap lies at Γ. Here k is in the reciprocal axes of the conventional cell."], "on_the_method": {"known_error": "On compounds with a large volume per atom in our tests, it missed measured formation enthalpies by 0.06 eV per atom and volumes by 1.7% on average. Its competing phases and elements may have used any of our builds. Put on one zero, their energies agreed within 0.13 meV per atom in nine of ten, but about one magnetic run in fifty ended in another state."}}, "run_times": {"relaxation_and_ground_state": ["The learned potential PET-MAD, first guess at the structure, which DFT may not use (8 atoms): 17 s on 4 vCPUs (AMD EPYC).", "r²SCAN+rVV10 single point, 2 runs (8 atoms): 9 s (25 k-points) and 18 s (32 k-points, spin-polarised) on 4 vCPUs (Intel Xeon).", "r²SCAN+rVV10 relaxation (8 atoms, 32 k-points, 6 steps): 24 s on 4 vCPUs (Intel Xeon).", "r²SCAN+rVV10 relaxation (8 atoms, 196 k-points, 2 steps): 11 s on 16 vCPUs (Intel Xeon).", "r²SCAN+rVV10 single point with band energies, 2 runs (8 atoms, 32 k-points): 11 s (bands at 6 k-points) and 20 s (bands at 39 k-points) on 4 vCPUs (Intel Xeon).", "r²SCAN+rVV10+SOC single point with band energies, 2 runs (8 atoms, 25 k-points): 5 s (with a search for the band edges over many further k-points) and 6 s (bands at 7 k-points) on 16 vCPUs.", "Together these used 12 vCPU-minutes."]}}